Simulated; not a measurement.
{"material": "Ag(111) on Ti-ended Ti₂AlC(0001) (211 MAX structure)", "family": "metal films on conducting carbides and nitrides", "design": {"metal": "Ag(111)", "substrate": "Ti2AlC(0001):Ti"}, "interface": "Ag(111) on Ti-ended Ti₂AlC(0001) (211 MAX structure)", "metal_structure": "fcc", "model": "A clean film on a clean face, at 0 K. It is strained to a common cell with at least six of its atoms to a layer, and never to a smaller one or a multiple of that, even where the two lattices match, so it usually meets the face at many different sites. The work of adhesion is the work to part them, or twice the metal's surface energy if that is less. The contact angle follows from it by the Young–Dupré equation.", "method": "r²SCAN+rVV10 with PAW at 450 eV, in the DFT code. The learned potential PET-MAD searched for the face's reconstruction and the film's placing, and DFT relaxed the lowest that it found, with the ceramic's lower half held and the film's outer layers rigid. There is no dipole correction. Each material's crystal and surface energy, and an insulator's band edges, were calculated once beforehand, and aren't among this design's timed runs.", "check_against_measurements": {"summary": "The work of adhesion was compared with published wetting, mostly read at second hand (Samsonov 1980, Xiao 1996, Nicholas 1998, Frage 2002, and others). Nearly all is of liquid drops, whose works were divided by 0.78, the median ratio of the liquids' measured tensions to the calculated surface energies. Only six pairs on these crystals were scored, too few for a verdict. Changes between Ag, Cu, Co and Ni on TiN were 0.89 J/m² off, against 1.68 for predicting none. The one change of substrate was 2.7 J/m² off, against a single doubtful angle for Co on ZrN, so the least change is supported only for a change of metal. On TiN and TiC, Ag, Cu, Co and Sn came out 0.5 to 1.2 J/m² too high. Pairs that reacted in the laboratory or were disputed were left out, though some are allowed here, such as Co on TiC. The angle was not scored, and the height is unchecked. Those six are all on the rock salt structure. Two that were found later, Cu on Mo₂C and Ag on Ti₂SnC, were missed by 0.1 and 0.2 J/m². The second was calculated to wet fully, so its value is just twice silver's surface energy. The other structures are unchecked, as are films of Sb, Bi and compounds.", "properties": {"work of adhesion": {"bar": "missed, with an error in a change of 1.30 J/m² where at most 0.45 was allowed, on 4 independent changes where 8 were needed", "least_change_taken_as_resolved": "1.5 J/m²"}}}, "warnings": ["This face's ending names its highest atoms, or an ionic crystal's highest cation, which needn't make up its whole outer plane."], "work_of_adhesion_J_per_m2": 2.48, "work_to_part_J_per_m2": 3.39, "work_to_part_before_sides_relax_J_per_m2": 3.47, "work_to_part_by_PET_MAD_J_per_m2": 3.03, "given_back_as_sides_relax_J_per_m2": {"film": 0.07, "ceramic": 0.01}, "contact_angle_degrees": 0, "metal_surface_energy_J_per_m2": 1.24, "ceramic_surface_energy_mean_of_both_faces_J_per_m2": 2.33, "first_layer_above_highest_ceramic_atom_angstrom": 2.42, "first_layer_to_nearest_ceramic_atom": {"Ag–Al": {"least_angstrom": 7.07, "mean_angstrom": 7.1, "film_atoms": 9, "film_atoms_near_the_least": 9, "near_means_within_angstrom": 0.35}, "Ag–Ti": {"least_angstrom": 2.65, "mean_angstrom": 2.76, "film_atoms": 9, "film_atoms_near_the_least": 9, "near_means_within_angstrom": 0.35}, "Ag–C": {"least_angstrom": 3.53, "mean_angstrom": 3.74, "film_atoms": 9, "film_atoms_near_the_least": 8, "near_means_within_angstrom": 0.35}}, "in_the_top_angstrom_of_a_cell_of_the_bare_face": "1 Ti", "area_angstrom2": 64.4, "film_principal_strains": [0.0679, -0.0679], "angle_as_laid_between_film_shortest_in_plane_bond_and_face_shortest_repeat_degrees": 17.0, "k_mesh": [3, 3, 1], "crystals": ["Ti₂AlC is indexed in P63/mmc, with a = 3.049 Å, c = 13.687 Å, as DFT relaxed it. It started from the Materials Project's entry mp-12990, which PET-MAD relaxed first."], "structure_relaxed_by_PET_MAD": {"cell_angstrom": [[-1.525, -7.923, 0.0], [7.624, -2.641, 0.0], [0.0, 0.0, 31.972]], "elements": ["Al", "Al", "Al", "Al", "Al", "Al", "Al", "Al", "Ti", "Ti", "Ti", "Ti", "Ti", "Ti", "Ti", "Ti", "C", "C", "C", "C", "C", "C", "C", "C", "Ti", "Ti", "Ti", "Ti", "Ti", "Ti", "Ti", "Ti", "Al", "Al", "Al", "Al", "Al", "Al", "Al", "Al", "Ti", "Ti", "Ti", "Ti", "Ti", "Ti", "Ti", "Ti", "C", "C", "C", "C", "C", "C", "C", "C", "Ti", "Ti", "Ti", "Ti", "Ti", "Ti", "Ti", "Ti", "Ag", "Ag", "Ag", "Ag", "Ag", "Ag", "Ag", "Ag", "Ag", "Ag", "Ag", "Ag", "Ag", "Ag", "Ag", "Ag", "Ag", "Ag", "Ag", "Ag", "Ag", "Ag", "Ag", "Ag", "Ag", "Ag", "Ag", "Ag", "Ag", "Ag", "Ag", "Ag", "Ag", "Ag", "Ag", "Ag"], "positions_angstrom": [[1.524, -6.162, 5.5], [6.098, -8.803, 5.5], [3.049, -3.521, 5.5], [-0.0, -3.521, 5.5], [4.574, -6.162, 5.5], [1.524, -0.88, 5.5], [6.098, -3.521, 5.5], [3.049, -8.803, 5.5], [3.049, -7.042, 7.73], [-0.001, -7.042, 7.73], [4.574, -4.402, 7.73], [1.524, -4.402, 7.73], [6.098, -7.042, 7.73], [3.049, -1.761, 7.73], [-0.001, -1.761, 7.73], [4.574, -9.683, 7.73], [4.574, -7.923, 8.892], [1.524, -7.923, 8.892], [6.098, -5.282, 8.892], [3.049, -5.282, 8.892], [-0.0, -5.282, 8.892], [4.574, -2.641, 8.892], [1.524, -2.641, 8.892], [7.623, -2.641, 8.892], [1.525, -6.162, 10.03], [6.099, -8.803, 10.03], [3.049, -3.521, 10.03], [0.0, -3.521, 10.03], [4.574, -6.162, 10.03], [1.525, -0.88, 10.03], [6.099, -3.521, 10.03], [3.049, -8.803, 10.03], [3.047, -7.04, 12.307], [-0.0, -7.036, 12.306], [4.577, -4.402, 12.305], [1.525, -4.401, 12.302], [6.095, -7.043, 12.305], [3.049, -1.752, 12.304], [0.002, -1.753, 12.304], [4.572, -9.68, 12.307], [1.529, -6.156, 14.583], [6.094, -8.809, 14.582], [3.055, -3.522, 14.571], [0.003, -3.523, 14.568], [4.573, -6.168, 14.576], [1.531, -0.867, 14.58], [6.107, -3.524, 14.578], [3.043, -8.801, 14.584], [4.566, -7.939, 15.735], [1.528, -7.91, 15.744], [6.107, -5.29, 15.726], [3.05, -5.277, 15.729], [0.002, -5.272, 15.725], [4.567, -2.653, 15.718], [1.538, -2.633, 15.701], [6.104, -10.563, 15.749], [3.063, -7.029, 16.88], [0.008, -7.01, 16.858], [4.583, -4.42, 16.855], [1.526, -4.364, 16.866], [6.081, -7.052, 16.849], [3.052, -1.754, 16.874], [0.024, -1.777, 16.844], [4.542, -9.72, 16.865], [4.784, -6.049, 19.258], [2.57, -11.14, 19.32], [2.549, -8.364, 19.308], [7.348, -7.027, 19.322], [5.171, -11.759, 19.329], [5.22, -8.846, 19.339], [9.78, -8.169, 19.327], [7.668, -12.925, 19.298], [7.599, -10.138, 19.504], [4.093, -7.609, 21.698], [3.759, -4.726, 21.725], [1.779, -9.713, 21.726], [6.633, -8.538, 21.771], [6.299, -5.603, 21.69], [4.342, -10.502, 21.706], [9.164, -9.464, 21.781], [8.835, -6.538, 21.733], [6.843, -11.526, 21.796], [3.438, -9.18, 24.119], [3.1, -6.245, 24.119], [2.761, -3.311, 24.119], [5.98, -10.06, 24.119], [5.641, -7.126, 24.119], [5.302, -4.191, 24.119], [8.521, -10.94, 24.119], [8.182, -8.006, 24.119], [7.843, -5.072, 24.119], [4.681, -5.854, 26.472], [2.817, -10.842, 26.472], [2.478, -7.908, 26.472], [7.222, -6.734, 26.472], [5.358, -11.723, 26.472], [5.02, -8.788, 26.472], [9.763, -7.615, 26.472], [7.9, -12.603, 26.472], [7.561, -9.669, 26.472]]}, "structure_relaxed_by_DFT": {"cell_angstrom": [[-1.525, -7.923, 0.0], [7.624, -2.641, 0.0], [0.0, 0.0, 31.972]], "elements": ["Al", "Al", "Al", "Al", "Al", "Al", "Al", "Al", "Ti", "Ti", "Ti", "Ti", "Ti", "Ti", "Ti", "Ti", "C", "C", "C", "C", "C", "C", "C", "C", "Ti", "Ti", "Ti", "Ti", "Ti", "Ti", "Ti", "Ti", "Al", "Al", "Al", "Al", "Al", "Al", "Al", "Al", "Ti", "Ti", "Ti", "Ti", "Ti", "Ti", "Ti", "Ti", "C", "C", "C", "C", "C", "C", "C", "C", "Ti", "Ti", "Ti", "Ti", "Ti", "Ti", "Ti", "Ti", "Ag", "Ag", "Ag", "Ag", "Ag", "Ag", "Ag", "Ag", "Ag", "Ag", "Ag", "Ag", "Ag", "Ag", "Ag", "Ag", "Ag", "Ag", "Ag", "Ag", "Ag", "Ag", "Ag", "Ag", "Ag", "Ag", "Ag", "Ag", "Ag", "Ag", "Ag", "Ag", "Ag", "Ag", "Ag", "Ag"], "positions_angstrom": [[1.524, -6.162, 5.5], [6.098, -8.803, 5.5], [3.049, -3.521, 5.5], [-0.0, -3.521, 5.5], [4.574, -6.162, 5.5], [1.524, -0.88, 5.5], [6.098, -3.521, 5.5], [3.049, -8.803, 5.5], [3.049, -7.042, 7.73], [-0.001, -7.042, 7.73], [4.574, -4.402, 7.73], [1.524, -4.402, 7.73], [6.098, -7.042, 7.73], [3.049, -1.761, 7.73], [-0.001, -1.761, 7.73], [4.574, -9.683, 7.73], [4.574, -7.923, 8.892], [1.524, -7.923, 8.892], [6.098, -5.282, 8.892], [3.049, -5.282, 8.892], [-0.0, -5.282, 8.892], [4.574, -2.641, 8.892], [1.524, -2.641, 8.892], [7.623, -2.641, 8.892], [1.525, -6.162, 10.03], [6.099, -8.803, 10.03], [3.049, -3.521, 10.03], [0.0, -3.521, 10.03], [4.574, -6.162, 10.03], [1.525, -0.88, 10.03], [6.099, -3.521, 10.03], [3.049, -8.803, 10.03], [3.044, -7.046, 12.313], [-0.003, -7.042, 12.315], [4.576, -4.406, 12.311], [1.525, -4.407, 12.309], [6.094, -7.049, 12.312], [3.047, -1.759, 12.312], [0.001, -1.759, 12.312], [4.569, -9.686, 12.315], [1.526, -6.161, 14.585], [6.09, -8.813, 14.586], [3.051, -3.524, 14.574], [-0.001, -3.53, 14.571], [4.568, -6.173, 14.574], [1.525, -0.874, 14.585], [6.098, -3.529, 14.578], [3.04, -8.804, 14.585], [4.563, -7.942, 15.745], [1.523, -7.914, 15.757], [6.102, -5.296, 15.732], [3.046, -5.281, 15.737], [-0.001, -5.278, 15.744], [4.563, -2.655, 15.736], [1.531, -2.64, 15.722], [6.097, -10.568, 15.762], [3.065, -7.031, 16.88], [0.003, -7.017, 16.863], [4.581, -4.429, 16.856], [1.529, -4.377, 16.864], [6.074, -7.056, 16.853], [3.052, -1.754, 16.868], [0.008, -1.784, 16.845], [4.538, -9.722, 16.87], [4.787, -6.075, 19.219], [2.552, -11.169, 19.282], [2.564, -8.38, 19.267], [7.344, -7.055, 19.29], [5.16, -11.777, 19.296], [5.225, -8.885, 19.314], [9.792, -8.167, 19.301], [7.656, -12.928, 19.245], [7.624, -10.133, 19.466], [4.091, -7.623, 21.654], [3.746, -4.736, 21.681], [1.765, -9.713, 21.677], [6.636, -8.531, 21.727], [6.287, -5.603, 21.643], [4.327, -10.511, 21.669], [9.166, -9.457, 21.736], [8.83, -6.521, 21.687], [6.834, -11.515, 21.734], [3.444, -9.164, 24.029], [3.105, -6.23, 24.029], [2.766, -3.295, 24.029], [5.985, -10.044, 24.029], [5.646, -7.11, 24.029], [5.307, -4.176, 24.029], [8.526, -10.924, 24.029], [8.187, -7.99, 24.029], [7.848, -5.056, 24.029], [4.686, -5.838, 26.382], [2.823, -10.827, 26.382], [2.484, -7.892, 26.382], [7.227, -6.719, 26.382], [5.364, -11.707, 26.382], [5.025, -8.773, 26.382], [9.768, -7.599, 26.382], [7.905, -12.587, 26.382], [7.566, -9.653, 26.382]]}, "work_of_adhesion_is_capped": "The calculated work to part is larger than the metal's own work of cohesion, so the work of adhesion is the latter. The work to part is the interface's, and a margin of under about 0.1 J/m² doesn't settle which would break first.", "run_times": ["search of a film's placings with PET-MAD (100 atoms): 34 s on 16 vCPUs (AMD EPYC).", "r²SCAN+rVV10 relaxation of a slab, 5 runs (36 to 100 atoms): 20 to 188 s each on 16 vCPUs (AMD EPYC, Intel Xeon)."]}